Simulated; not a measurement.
{"formula": "NdMnO3", "space_group": "Pnma", "property": "shifts of the vibrations at Γ with pressure", "method": {"name": "harmonic modes at Γ, from force constants by displacements in r²SCAN+U, in cells with 1% less and more volume, with the shape and atoms relaxed, in the same magnetic order", "program": "Our DFT code, with our own scripts for the modes and their slopes", "known_error": "We haven't tested a magnet's slopes against measurement, but in 14 insulators without moments, half of 62 measured slopes, all under 10 cm⁻¹ per GPa, were met within 0.4."}, "notes": ["A Grüneisen parameter is −d ln ν/d ln V, and a slope is that times the frequency over the bulk modulus, both at zero pressure and 0 K.", "In our tests, two codes' Grüneisen parameters differed by up to 0.15 for lines above 170 cm⁻¹, and mostly by up to 0.4 for those from 90 to 150, and none under 90 was compared. For a line near 90 cm⁻¹ that pressure softens fast, they were −5.9 and −4.4.", "Polar modes are taken at their transverse frequencies.", "Our tests of these vibrations against measurement had no crystal with a partly filled 4f shell in the core.", "The remaining notes are on the crystal's structure and ground state.", "Nd is calculated as trivalent, with its 4f electrons held in the core, so their moment and levels are left out. Its PAW file is pslibrary's, regenerated with an added f projector that was set by agreement with VASP.", "In our tests on oxides, the gap in r²SCAN with a U missed measured ones by 0.5 eV on average, and was about as often too wide as too narrow.", "r²SCAN+U can choose the wrong magnetic order, or give one to a crystal that really has none."], "structure": {"cell": {"a": 5.852, "b": 7.594, "c": 5.436}, "sites": [["Nd", "4c", 0.071, 0.25, 0.4854], ["Mn", "4a", 0, 0, 0], ["O", "4c", 0.4769, 0.25, 0.5907], ["O", "8d", 0.1838, 0.5456, 0.7145]], "relaxed_in": "r²SCAN+U (U = 1.7 eV on Mn)", "starting_structure": "a measured one from the Crystallography Open Database"}, "values": {"highest_mode_slope_cm-1_per_GPa": 3.5, "highest_mode_gruneisen_parameter": 0.86, "least_gruneisen_parameter_of_modes_from_50_cm-1": null, "modes": [{"frequency_cm-1": 93, "symmetry": "Au", "allowed_in": "neither Raman nor infrared", "gruneisen_parameter": 2.8, "slope_cm-1_per_GPa": 1.7, "kinetic_energy_and_motion": "Nd 86%"}, {"frequency_cm-1": 109, "symmetry": "B3u", "allowed_in": "infrared", "gruneisen_parameter": 3.3, "slope_cm-1_per_GPa": 2.5, "kinetic_energy_and_motion": "Nd 76%, Mn 19%"}, {"frequency_cm-1": 112, "symmetry": "Ag", "allowed_in": "Raman", "gruneisen_parameter": 0.0, "slope_cm-1_per_GPa": 0.0, "kinetic_energy_and_motion": "Nd 96%"}, {"frequency_cm-1": 116, "symmetry": "B2g", "allowed_in": "Raman", "gruneisen_parameter": 0.9, "slope_cm-1_per_GPa": 0.7, "kinetic_energy_and_motion": "Nd 98%"}, {"frequency_cm-1": 121, "symmetry": "B1u", "allowed_in": "infrared", "gruneisen_parameter": 2.3, "slope_cm-1_per_GPa": 1.9, "kinetic_energy_and_motion": "Nd 75%, Mn 21%"}, {"frequency_cm-1": 145, "symmetry": "Ag", "allowed_in": "Raman", "gruneisen_parameter": 1.5, "slope_cm-1_per_GPa": 1.5, "kinetic_energy_and_motion": "Nd 95%"}, {"frequency_cm-1": 151, "symmetry": "B3g", "allowed_in": "Raman", "gruneisen_parameter": 1.0, "slope_cm-1_per_GPa": 1.0, "kinetic_energy_and_motion": "Nd 99%"}, {"frequency_cm-1": 164, "symmetry": "B2g", "allowed_in": "Raman", "gruneisen_parameter": 0.7, "slope_cm-1_per_GPa": 0.8, "kinetic_energy_and_motion": "Nd 99%"}, {"frequency_cm-1": 173, "symmetry": "B1g", "allowed_in": "Raman", "gruneisen_parameter": 0.76, "slope_cm-1_per_GPa": 0.9, "kinetic_energy_and_motion": "Nd 95%"}, {"frequency_cm-1": 174, "symmetry": "B2u", "allowed_in": "infrared", "gruneisen_parameter": 1.46, "slope_cm-1_per_GPa": 1.7, "kinetic_energy_and_motion": "Mn 64%, Nd 24%"}, {"frequency_cm-1": 182, "symmetry": "Au", "allowed_in": "neither Raman nor infrared", "gruneisen_parameter": 1.37, "slope_cm-1_per_GPa": 1.7, "kinetic_energy_and_motion": "Mn 61%, O 38%"}, {"frequency_cm-1": 186, "symmetry": "B1u", "allowed_in": "infrared", "gruneisen_parameter": 1.79, "slope_cm-1_per_GPa": 2.3, "kinetic_energy_and_motion": "Nd 39%, Mn 35%, O 26%"}, {"frequency_cm-1": 191, "symmetry": "B2u", "allowed_in": "infrared", "gruneisen_parameter": 1.38, "slope_cm-1_per_GPa": 1.8, "kinetic_energy_and_motion": "Mn 50%, O 35%, Nd 16%"}, {"frequency_cm-1": 199, "symmetry": "B3u", "allowed_in": "infrared", "gruneisen_parameter": 0.86, "slope_cm-1_per_GPa": 1.2, "kinetic_energy_and_motion": "Mn 46%, Nd 41%"}, {"frequency_cm-1": 200, "symmetry": "Au", "allowed_in": "neither Raman nor infrared", "gruneisen_parameter": 2.09, "slope_cm-1_per_GPa": 2.8, "kinetic_energy_and_motion": "Mn 80%"}, {"frequency_cm-1": 234, "symmetry": "B1u", "allowed_in": "infrared", "gruneisen_parameter": 4.19, "slope_cm-1_per_GPa": 6.7, "kinetic_energy_and_motion": "Mn 68%, O 17%, Nd 15%; stretches Mn–O"}, {"frequency_cm-1": 245, "symmetry": "B1g", "allowed_in": "Raman", "gruneisen_parameter": 0.06, "slope_cm-1_per_GPa": 0.1, "kinetic_energy_and_motion": "O 100%"}, {"frequency_cm-1": 259, "symmetry": "Ag", "allowed_in": "Raman", "gruneisen_parameter": 0.42, "slope_cm-1_per_GPa": 0.7, "kinetic_energy_and_motion": "O 94%"}, {"frequency_cm-1": 262, "symmetry": "B3u", "allowed_in": "infrared", "gruneisen_parameter": 2.9, "slope_cm-1_per_GPa": 5.2, "kinetic_energy_and_motion": "Mn 52%, O 40%; stretches Mn–O"}, {"frequency_cm-1": 265, "symmetry": "Au", "allowed_in": "neither Raman nor infrared", "gruneisen_parameter": 2.62, "slope_cm-1_per_GPa": 4.7, "kinetic_energy_and_motion": "Mn 68%, O 31%"}, {"frequency_cm-1": 271, "symmetry": "B2g", "allowed_in": "Raman", "gruneisen_parameter": -0.47, "slope_cm-1_per_GPa": -0.9, "kinetic_energy_and_motion": "O 99%"}, {"frequency_cm-1": 280, "symmetry": "B2u", "allowed_in": "infrared", "gruneisen_parameter": 3.44, "slope_cm-1_per_GPa": 6.5, "kinetic_energy_and_motion": "Mn 63%, O 37%; stretches Mn–O"}, {"frequency_cm-1": 284, "symmetry": "B3u", "allowed_in": "infrared", "gruneisen_parameter": 1.52, "slope_cm-1_per_GPa": 2.9, "kinetic_energy_and_motion": "Mn 47%, O 44%"}, {"frequency_cm-1": 289, "symmetry": "B3g", "allowed_in": "Raman", "gruneisen_parameter": null, "slope_cm-1_per_GPa": null, "kinetic_energy_and_motion": "O 100%; stretches Mn–O"}, {"frequency_cm-1": 293, "symmetry": "B1u", "allowed_in": "infrared", "gruneisen_parameter": 0.53, "slope_cm-1_per_GPa": 1.1, "kinetic_energy_and_motion": "O 78%"}, {"frequency_cm-1": 296, "symmetry": "Ag", "allowed_in": "Raman", "gruneisen_parameter": 0.31, "slope_cm-1_per_GPa": 0.6, "kinetic_energy_and_motion": "O 100%"}, {"frequency_cm-1": 303, "symmetry": "B3u", "allowed_in": "infrared", "gruneisen_parameter": 0.36, "slope_cm-1_per_GPa": 0.7, "kinetic_energy_and_motion": "O 86%"}, {"frequency_cm-1": 321, "symmetry": "B1u", "allowed_in": "infrared", "gruneisen_parameter": 1.15, "slope_cm-1_per_GPa": 2.5, "kinetic_energy_and_motion": "O 77%, Mn 22%"}, {"frequency_cm-1": 324, "symmetry": "B2g", "allowed_in": "Raman", "gruneisen_parameter": 1.13, "slope_cm-1_per_GPa": 2.5, "kinetic_energy_and_motion": "O 99%"}, {"frequency_cm-1": 332, "symmetry": "B3g", "allowed_in": "Raman", "gruneisen_parameter": 0.63, "slope_cm-1_per_GPa": 1.4, "kinetic_energy_and_motion": "O 99%"}, {"frequency_cm-1": 333, "symmetry": "Au", "allowed_in": "neither Raman nor infrared", "gruneisen_parameter": 0.49, "slope_cm-1_per_GPa": 1.1, "kinetic_energy_and_motion": "O 77%, Mn 23%"}, {"frequency_cm-1": 335, "symmetry": "Ag", "allowed_in": "Raman", "gruneisen_parameter": 1.23, "slope_cm-1_per_GPa": 2.8, "kinetic_energy_and_motion": "O 97%"}, {"frequency_cm-1": 336, "symmetry": "B1g", "allowed_in": "Raman", "gruneisen_parameter": 1.04, "slope_cm-1_per_GPa": 2.4, "kinetic_energy_and_motion": "O 97%"}, {"frequency_cm-1": 339, "symmetry": "B2u", "allowed_in": "infrared", "gruneisen_parameter": 0.97, "slope_cm-1_per_GPa": 2.2, "kinetic_energy_and_motion": "O 61%, Mn 38%"}, {"frequency_cm-1": 343, "symmetry": "B3u", "allowed_in": "infrared", "gruneisen_parameter": 1.29, "slope_cm-1_per_GPa": 3.0, "kinetic_energy_and_motion": "O 56%, Mn 41%"}, {"frequency_cm-1": 364, "symmetry": "B2u", "allowed_in": "infrared", "gruneisen_parameter": 0.72, "slope_cm-1_per_GPa": 1.8, "kinetic_energy_and_motion": "O 69%, Mn 30%"}, {"frequency_cm-1": 372, "symmetry": "Au", "allowed_in": "neither Raman nor infrared", "gruneisen_parameter": 1.06, "slope_cm-1_per_GPa": 2.7, "kinetic_energy_and_motion": "O 80%, Mn 19%"}, {"frequency_cm-1": 390, "symmetry": "B1u", "allowed_in": "infrared", "gruneisen_parameter": 0.63, "slope_cm-1_per_GPa": 1.7, "kinetic_energy_and_motion": "Mn 75%, O 23%"}, {"frequency_cm-1": 416, "symmetry": "B3g", "allowed_in": "Raman", "gruneisen_parameter": 0.71, "slope_cm-1_per_GPa": 2.0, "kinetic_energy_and_motion": "O 100%"}, {"frequency_cm-1": 437, "symmetry": "B1u", "allowed_in": "infrared", "gruneisen_parameter": 0.48, "slope_cm-1_per_GPa": 1.4, "kinetic_energy_and_motion": "O 83%, Mn 16%"}, {"frequency_cm-1": 446, "symmetry": "B2g", "allowed_in": "Raman", "gruneisen_parameter": 1.2, "slope_cm-1_per_GPa": 3.6, "kinetic_energy_and_motion": "O 99%"}, {"frequency_cm-1": 451, "symmetry": "B1g", "allowed_in": "Raman", "gruneisen_parameter": 1.24, "slope_cm-1_per_GPa": 3.8, "kinetic_energy_and_motion": "O 100%; stretches Mn–O"}, {"frequency_cm-1": 460, "symmetry": "Ag", "allowed_in": "Raman", "gruneisen_parameter": 0.83, "slope_cm-1_per_GPa": 2.6, "kinetic_energy_and_motion": "O 100%; stretches Mn–O"}, {"frequency_cm-1": 464, "symmetry": "B3u", "allowed_in": "infrared", "gruneisen_parameter": 0.45, "slope_cm-1_per_GPa": 1.4, "kinetic_energy_and_motion": "O 88%"}, {"frequency_cm-1": 475, "symmetry": "Ag", "allowed_in": "Raman", "gruneisen_parameter": 0.58, "slope_cm-1_per_GPa": 1.9, "kinetic_energy_and_motion": "O 100%"}, {"frequency_cm-1": 475, "symmetry": "B1u", "allowed_in": "infrared", "gruneisen_parameter": 0.31, "slope_cm-1_per_GPa": 1.0, "kinetic_energy_and_motion": "O 94%"}, {"frequency_cm-1": 496, "symmetry": "B2g", "allowed_in": "Raman", "gruneisen_parameter": 0.49, "slope_cm-1_per_GPa": 1.6, "kinetic_energy_and_motion": "O 100%"}, {"frequency_cm-1": 510, "symmetry": "B3u", "allowed_in": "infrared", "gruneisen_parameter": 1.06, "slope_cm-1_per_GPa": 3.7, "kinetic_energy_and_motion": "O 73%, Mn 27%; stretches Mn–O"}, {"frequency_cm-1": 526, "symmetry": "B2u", "allowed_in": "infrared", "gruneisen_parameter": 1.46, "slope_cm-1_per_GPa": 5.2, "kinetic_energy_and_motion": "O 77%, Mn 23%; stretches Mn–O"}, {"frequency_cm-1": 531, "symmetry": "Au", "allowed_in": "neither Raman nor infrared", "gruneisen_parameter": 1.57, "slope_cm-1_per_GPa": 5.7, "kinetic_energy_and_motion": "O 74%, Mn 26%; stretches Mn–O"}, {"frequency_cm-1": 551, "symmetry": "B3u", "allowed_in": "infrared", "gruneisen_parameter": 0.93, "slope_cm-1_per_GPa": 3.5, "kinetic_energy_and_motion": "O 76%, Mn 24%; stretches Mn–O"}, {"frequency_cm-1": 551, "symmetry": "Au", "allowed_in": "neither Raman nor infrared", "gruneisen_parameter": 1.56, "slope_cm-1_per_GPa": 5.8, "kinetic_energy_and_motion": "O 87%; stretches Mn–O"}, {"frequency_cm-1": 552, "symmetry": "B1u", "allowed_in": "infrared", "gruneisen_parameter": 1.24, "slope_cm-1_per_GPa": 4.6, "kinetic_energy_and_motion": "O 78%, Mn 21%; stretches Mn–O"}, {"frequency_cm-1": 561, "symmetry": "B2g", "allowed_in": "Raman", "gruneisen_parameter": 0.55, "slope_cm-1_per_GPa": 2.1, "kinetic_energy_and_motion": "O 100%; stretches Mn–O"}, {"frequency_cm-1": 562, "symmetry": "B2u", "allowed_in": "infrared", "gruneisen_parameter": 1.62, "slope_cm-1_per_GPa": 6.2, "kinetic_energy_and_motion": "O 89%; stretches Mn–O"}, {"frequency_cm-1": 569, "symmetry": "B3g", "allowed_in": "Raman", "gruneisen_parameter": -0.38, "slope_cm-1_per_GPa": -1.5, "kinetic_energy_and_motion": "O 100%; stretches Mn–O"}, {"frequency_cm-1": 605, "symmetry": "B1g", "allowed_in": "Raman", "gruneisen_parameter": 0.86, "slope_cm-1_per_GPa": 3.5, "kinetic_energy_and_motion": "O 98%; stretches Mn–O"}], "bulk_modulus_GPa": 147, "percent_change_of_axes_for_1_percent_of_volume": {"a": 0.66, "b": 0.09, "c": 0.24}}, "ground_state": {"method": "r²SCAN+U", "program": "our DFT code", "energy_above_hull_meV_per_atom": 0, "magnetic_order_without_4f_moments": "ferromagnetic"}, "notes_on_the_results": {"notes": ["The line at 289 cm⁻¹ moves too unevenly on the two sides to have a single slope. Squeezing and stretching give Grüneisen parameters of −15.38 and −8.41. Any other figure for such a line is the mean of the two sides', and counts as no value.", "A separate calculation of its harmonic spectrum, by frozen waves, found no imaginary mode at its own wavevectors.", "The remaining notes are on the crystal's structure and ground state.", "The gap depends on the magnetic order: on the k-points of the final runs in r²SCAN+U, an order with opposed spins at +5.6 meV per Mn has a gap about 1.1 eV wider than the given order's."]}, "run_times": {"this_property": ["Our DFT code, r²SCAN+U relaxation in a fixed cell, 6 runs (20 atoms, 160 k-points, spin-polarised): from 22 s (3 steps) to 52 s (5 steps) on 16 vCPUs (AMD EPYC), summing to 3.7 min.", "Our DFT code, r²SCAN+U finite-difference Γ-point phonons with their ground state, 3 runs (20 atoms, 160 k-points, spin-polarised): 23 to 28 min each on 16 vCPUs (Intel Xeon), summing to 75 min.", "Together these used 21 vCPU-hours."]}}